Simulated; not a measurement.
{"formula": "Sr3SnO", "space_group": "Pm-3m", "property": "surface energy and work function", "of": {"face": "(1 0 0)", "terminations": ["SrSn, with Sr2O at 2.56 Å beneath it as cut", "Sr2O, with SrSn at 2.56 Å beneath it as cut"]}, "method": {"name": "r²SCAN+rVV10 on a slab", "program": "dft", "known_error": "In our r²SCAN tests, work functions were 0.2 eV too low on average and up to 0.7 (37 faces of 16 crystals), and five elements' mean surface energies within 21% of measurement; compounds' are untested."}, "notes": ["The surface stress is rough: in our test on one face of a metal, it went from 0.8 to 1.9 N/m with the mesh and the thickness.", "The cut breaks 15.2 Sr–Sn (3.62 Å) and 3.8 Sr–O (2.56 Å) bonds per nm², for the two new faces together.", "The slab's two sides differ, so its energy and stress are their means, and any pair of numbers is in the order of the terminations.", "The slab is bare and stoichiometric. A learned potential (PET-OMat) chose its cut and starting positions, from which r²SCAN+rVV10 relaxed it, with its middle held. A reconstruction may have been missed, and no other thickness was tried.", "The values leave out spin–orbit coupling."], "caution": "The crystal's structure or ground state is in some doubt; see the notes after the results.", "values": {"mean_surface_energy_J_per_m2": 0.98, "work_function_eV": [3.33, 2.96], "mean_tensile_surface_stress_averaged_over_directions_N_per_m": 0.9, "outer_atoms_move_out_from_slab_middle_A": [{"Sr": 0.16, "Sn": -0.25}, {"Sr": 0.05, "O": -0.12}]}, "structure": {"cell": {"a": 5.122}, "sites": [["Sr", "3c", 0, 0.5, 0.5], ["Sn", "1a", 0, 0, 0], ["O", "1b", 0.5, 0.5, 0.5]], "relaxed_in": "r²SCAN+rVV10", "starting_structure": "a calculated one from the Materials Project", "slab": {"atoms": 15, "thickness_A": 15.4, "surface_cell": {"a": 5.12, "b": 5.12, "gamma": 90.0}}}, "ground_state": {"method": "r²SCAN+rVV10", "program": "dft", "energy_above_hull_meV_per_atom": 0, "magnetic_order": "none"}, "notes_on_the_results": {"notes": ["Another cut of this face gives 0.97 J/m².", "The remaining notes are on the crystal's structure and ground state.", "The ground state's bands, in r²SCAN+rVV10, touch or overlap only slightly, and that functional can close a real gap."]}, "run_times": {"this_property": ["The learned potential PET-OMat, first guess at the structure, which DFT may not use (5 atoms): 10 s on 4 vCPUs (AMD EPYC).", "The learned potential PET-OMat, screening and relaxations of candidate slabs, 3 runs (at most 112 atoms): from 39 s (1 face) to 72 s (7 faces) on 16 vCPUs, summing to 2.6 min.", "r²SCAN+rVV10 relaxation in a fixed cell, 5 runs (cell with vacuum): from 97 s (25 atoms, 25 k-points, 5 steps) to 7.4 min (30 atoms, 32 k-points, 6 steps) on 16 vCPUs (AMD EPYC), summing to 19 min.", "r²SCAN+rVV10 single point, 7 runs: from 13 s (10 atoms, 858 k-points) to 2.6 min (30 atoms, 66 k-points, cell with vacuum) on 16 vCPUs, summing to 9.5 min.", "r²SCAN+rVV10 single point, 3 runs (5 atoms): from 22 s (1,573 k-points) to 67 s (1,584 k-points) on 4 vCPUs, summing to 2.1 min.", "r²SCAN+rVV10 single point with band energies (50 atoms, 40 k-points, bands at 14 k-points, cell with vacuum): 4.4 min on 16 vCPUs (AMD EPYC).", "Together these used 9.5 vCPU-hours.", "These runs were for 5 cuts of its faces together."]}}